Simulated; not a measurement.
{"material": "amorphous Hf₀.₈Ti₀.₂O₁.₂₂N₀.₅₂ on 4H-SiC", "family": "amorphous insulators on GaN and silicon carbide", "design": {"channel": "4H-SiC", "host": "Hf", "guest": "Ti", "share": 0.2, "nitrogen": 0.3}, "what": "one cell of amorphous Hf₀.₈Ti₀.₂O₁.₂₂N₀.₅₂", "formula": "Hf30Ti8N20O46", "method": "Quenched from the melt with the learned potential PET-MAD, which also gave the vibrations, and relaxed with its cell in r²SCAN (our DFT code). The gap with vibrations is from one snapshot, so its difference from the gap at rest is noisy. A gap is at Γ. It passes over one filled level for every 20 anions, and up to as many empty ones that are spread over fewer than ten atoms. The optical permittivity is from r²SCAN in VASP.", "check_against_measurements": {"summary": "Barriers for holes were compared with 18 photoemission values from three groups, mostly of simple oxides on GaN. A change of insulator within one group's values was 0.63 eV off, against 1.03 eV for predicting no change, but among the metal oxides alone it was hardly better than predicting no change. Barriers for electrons failed the same check (1.6 eV off, no better than no change), and oxynitrides, the interface's own dipole and the other properties are unchecked.", "properties": {"barrier for holes": {"bar": "missed, with an error in a change of 0.63 eV, where 0.5 was allowed and predicting no change gives 1.03", "least_change_taken_as_resolved": "0.65 eV"}}, "failed": {"barrier for electrons": "an error in a change of 1.63 eV, against a bar of 0.50 and 1.60 for predicting no change"}}, "known_limit": "Against 12 measured cases on GaN and SiC, ten of this method's conduction edges were within about 0.8 eV, as often high as low. MgO's was about 3 eV too low, and that of an oxide of Al and Ti 1.5 eV too high. So a change in the barrier for electrons between insulators was no better than predicting none.", "caveats": ["By our own rule, a cell is partly crystallised if its cations' strongest Bragg peak is over half a perfect crystal's. Glassy ones have 0.15 to 0.4 of it, and some lie between.", "The hybrid's gaps of these glasses can miss those of real films by about 2 eV either way. Silica's is 9.9 eV against a measured 8.9 (Afanas'ev and Stesmans, 2000), and MgO's barriers on GaN are 2.3 eV for holes and 0.1 for electrons, against a measured 1.2 and 2.8 (Supardan and colleagues, 2019)."], "quench_ps": 13.8, "partly_crystallised": false, "density_g_cm3": 8.622, "optical_permittivity_zz": 5.596, "gap_ev": {"r2scan": 2.756, "hse06": 3.728, "dielectric_dependent_pbe0": 3.89, "dielectric_dependent_pbe0_with_vibrations": 3.761}, "cations": {"Hf": {"anions_around": 6.333, "median_bond_angstrom": 2.137}, "Ti": {"anions_around": 5.625, "median_bond_angstrom": 1.943}}, "largest_force_left_ev_angstrom": 0.039, "structure_from_learned_potential": {"lattice_angstrom": [[10.928, 0.0, 0.0], [0.0, 10.928, 0.0], [0.0, 0.0, 10.928]], "sites_fractional": [["N", 0.3292, 0.6864, 0.6167], ["O", 0.4456, 0.8999, 0.1699], ["Hf", 0.0809, 0.3942, 0.0337], ["O", 0.8717, 0.1631, 0.4119], ["Hf", 0.0794, 0.979, 0.3913], ["Ti", 0.2634, 0.8112, 0.0119], ["O", 0.0481, 0.3773, 0.4729], ["N", 0.6577, 0.8149, 0.122], ["Ti", 0.8036, 0.8916, 0.1713], ["O", 0.3699, 0.0285, 0.714], ["O", 0.395, 0.7005, 0.3521], ["O", 0.7462, 0.6699, 0.8611], ["Hf", 0.5544, 0.7956, 0.2929], ["O", 0.4419, 0.1993, 0.273], ["O", 0.4569, 0.4912, 0.5073], ["Hf", 0.0552, 0.0781, 0.9747], ["Hf", 0.5369, 0.0562, 0.218], ["N", 0.8421, 0.5317, 0.5052], ["Hf", 0.4924, 0.0075, 0.5527], ["O", 0.0727, 0.5478, 0.6669], ["Hf", 0.8018, 0.3568, 0.9165], ["O", 0.1576, 0.8327, 0.3203], ["Hf", 0.4401, 0.3698, 0.6701], ["Hf", 0.7642, 0.0035, 0.4245], ["O", 0.6741, 0.9283, 0.8837], ["Hf", 0.9057, 0.6459, 0.9611], ["O", 0.7473, 0.176, 0.854], ["O", 0.0001, 0.0207, 0.7672], ["Ti", 0.784, 0.6503, 0.3849], ["O", 0.2533, 0.4149, 0.1227], ["N", 0.381, 0.9085, 0.9348], ["Ti", 0.7227, 0.1095, 0.0043], ["O", 0.4911, 0.468, 0.258], ["Hf", 0.3207, 0.5453, 0.2575], ["O", 0.6716, 0.3333, 0.3396], ["N", 0.1342, 0.0752, 0.5468], ["Hf", 0.2573, 0.2391, 0.2089], ["Hf", 0.6575, 0.4262, 0.1681], ["O", 0.0955, 0.7484, 0.5412], ["N", 0.0815, 0.2054, 0.1153], ["O", 0.2892, 0.3658, 0.3514], ["Hf", 0.0656, 0.6992, 0.2045], ["Hf", 0.2006, 0.2613, 0.5044], ["N", 0.6773, 0.4114, 0.7861], ["Hf", 0.0393, 0.567, 0.4847], ["O", 0.9241, 0.7815, 0.1097], ["N", 0.6754, 0.0662, 0.5865], ["Hf", 0.5885, 0.5555, 0.8805], ["N", 0.9255, 0.9519, 0.5241], ["O", 0.2587, 0.711, 0.8722], ["N", 0.021, 0.5574, 0.0902], ["N", 0.863, 0.291, 0.634], ["Ti", 0.1927, 0.0516, 0.7072], ["Hf", 0.249, 0.5692, 0.7481], ["O", 0.7336, 0.5692, 0.2565], ["O", 0.9876, 0.7534, 0.8429], ["N", 0.7272, 0.0569, 0.2215], ["O", 0.7432, 0.5066, 0.0204], ["O", 0.9536, 0.998, 0.2626], ["Hf", 0.0453, 0.3811, 0.7533], ["N", 0.4155, 0.5027, 0.8066], ["O", 0.3471, 0.2092, 0.0466], ["N", 0.9138, 0.4919, 0.8409], ["Hf", 0.393, 0.1003, 0.9055], ["Hf", 0.7938, 0.5491, 0.6944], ["N", 0.1827, 0.4263, 0.8796], ["O", 0.1388, 0.918, 0.0322], ["O", 0.3223, 0.9122, 0.4903], ["O", 0.9061, 0.348, 0.2637], ["O", 0.3872, 0.2198, 0.5289], ["Hf", 0.844, 0.3497, 0.4342], ["N", 0.7453, 0.2612, 0.082], ["Hf", 0.9556, 0.1185, 0.6139], ["Hf", 0.9979, 0.8351, 0.6787], ["O", 0.2596, 0.4021, 0.6324], ["Hf", 0.3657, 0.8308, 0.7513], ["N", 0.5218, 0.8453, 0.6376], ["Hf", 0.8935, 0.1741, 0.2082], ["O", 0.1842, 0.8849, 0.7224], ["O", 0.9533, 0.6704, 0.3472], ["O", 0.6202, 0.6893, 0.4373], ["Hf", 0.695, 0.2324, 0.6838], ["O", 0.1742, 0.5917, 0.3562], ["O", 0.5249, 0.741, 0.8763], ["Hf", 0.3652, 0.378, 0.9451], ["O", 0.5918, 0.3185, 0.5635], ["O", 0.1784, 0.1423, 0.3416], ["O", 0.9793, 0.273, 0.9092], ["N", 0.5605, 0.9598, 0.3823], ["Ti", 0.2624, 0.767, 0.4621], ["O", 0.1096, 0.2252, 0.6846], ["N", 0.4453, 0.254, 0.8176], ["Hf", 0.6725, 0.8028, 0.7418], ["O", 0.8289, 0.7481, 0.6524], ["O", 0.2076, 0.1117, 0.8747], ["Hf", 0.4916, 0.3388, 0.4014], ["O", 0.2561, 0.6826, 0.1355], ["O", 0.8787, 0.0398, 0.0361], ["N", 0.6141, 0.6179, 0.6815], ["Ti", 0.5035, 0.6507, 0.5611], ["O", 0.7685, 0.8302, 0.333], ["O", 0.517, 0.4502, 0.0269], ["Ti", 0.5548, 0.872, 0.9921], ["O", 0.5515, 0.0664, 0.024]]}, "structure_after_r2scan": {"lattice_angstrom": [[10.888, -0.156, -0.142], [-0.156, 10.919, -0.08], [-0.142, -0.08, 10.947]], "sites_fractional": [["N", 0.3288, 0.6836, 0.6123], ["O", 0.4543, 0.8935, 0.1678], ["Hf", 0.0813, 0.395, 0.0239], ["O", 0.8664, 0.1639, 0.4223], ["Hf", 0.0859, 0.9789, 0.3908], ["Ti", 0.2554, 0.8109, 0.0063], ["O", 0.0531, 0.3714, 0.4943], ["N", 0.6618, 0.8099, 0.1155], ["Ti", 0.8079, 0.8916, 0.1641], ["O", 0.3768, 0.028, 0.7159], ["O", 0.3994, 0.6993, 0.3529], ["O", 0.7471, 0.6778, 0.862], ["Hf", 0.5631, 0.7905, 0.2897], ["O", 0.434, 0.1913, 0.2769], ["O", 0.469, 0.4897, 0.5091], ["Hf", 0.0486, 0.0774, 0.9683], ["Hf", 0.5365, 0.0549, 0.2228], ["N", 0.8392, 0.5282, 0.508], ["Hf", 0.4969, 0.0014, 0.5515], ["O", 0.0723, 0.5463, 0.6663], ["Hf", 0.7963, 0.3599, 0.9148], ["O", 0.1556, 0.8306, 0.3185], ["Hf", 0.4594, 0.3778, 0.6748], ["Hf", 0.7704, 0.9973, 0.422], ["O", 0.6673, 0.9351, 0.8874], ["Hf", 0.9085, 0.6478, 0.9574], ["O", 0.7321, 0.18, 0.8614], ["O", 0.9972, 0.0184, 0.7647], ["Ti", 0.7848, 0.6503, 0.389], ["O", 0.2518, 0.4151, 0.1196], ["N", 0.3769, 0.9092, 0.9368], ["Ti", 0.7224, 0.112, 0.0146], ["O", 0.4868, 0.4676, 0.2574], ["Hf", 0.319, 0.5459, 0.255], ["O", 0.6618, 0.3251, 0.3243], ["N", 0.1401, 0.0798, 0.5475], ["Hf", 0.2537, 0.2406, 0.2078], ["Hf", 0.6533, 0.4298, 0.1641], ["O", 0.094, 0.7413, 0.5387], ["N", 0.0744, 0.2089, 0.1132], ["O", 0.2887, 0.3668, 0.3519], ["Hf", 0.0648, 0.6946, 0.2061], ["Hf", 0.2078, 0.266, 0.5089], ["N", 0.6666, 0.4134, 0.7821], ["Hf", 0.0383, 0.5578, 0.4826], ["O", 0.9282, 0.7799, 0.1112], ["N", 0.6851, 0.0548, 0.5929], ["Hf", 0.5892, 0.5613, 0.8846], ["N", 0.9332, 0.9484, 0.5199], ["O", 0.255, 0.7102, 0.8652], ["N", 0.0204, 0.5551, 0.0843], ["N", 0.8647, 0.2838, 0.6464], ["Ti", 0.2013, 0.0557, 0.708], ["Hf", 0.2499, 0.5621, 0.744], ["O", 0.7187, 0.5771, 0.258], ["O", 0.9904, 0.7555, 0.8408], ["N", 0.7285, 0.0572, 0.218], ["O", 0.7424, 0.5096, 0.018], ["O", 0.9514, 0.0043, 0.269], ["Hf", 0.0308, 0.3773, 0.7406], ["N", 0.417, 0.504, 0.8109], ["O", 0.3449, 0.2115, 0.048], ["N", 0.9085, 0.494, 0.8349], ["Hf", 0.3951, 0.1038, 0.9102], ["Hf", 0.7879, 0.5575, 0.6933], ["N", 0.1815, 0.4246, 0.873], ["O", 0.1347, 0.921, 0.0268], ["O", 0.3224, 0.9096, 0.4892], ["O", 0.9004, 0.3526, 0.2885], ["O", 0.3984, 0.2273, 0.5329], ["Hf", 0.814, 0.3427, 0.4455], ["N", 0.7562, 0.2673, 0.0858], ["Hf", 0.961, 0.1169, 0.6115], ["Hf", 0.0014, 0.8326, 0.6752], ["O", 0.2745, 0.4054, 0.6296], ["Hf", 0.3641, 0.8307, 0.7515], ["N", 0.5204, 0.844, 0.6385], ["Hf", 0.8991, 0.1836, 0.2163], ["O", 0.1856, 0.8878, 0.7174], ["O", 0.9506, 0.6585, 0.3439], ["O", 0.6269, 0.6986, 0.4444], ["Hf", 0.6961, 0.2218, 0.6852], ["O", 0.1737, 0.5884, 0.3553], ["O", 0.5215, 0.7438, 0.875], ["Hf", 0.3617, 0.3799, 0.9426], ["O", 0.6198, 0.3172, 0.5482], ["O", 0.1749, 0.1443, 0.34], ["O", 0.9726, 0.2745, 0.9024], ["N", 0.5669, 0.9554, 0.3827], ["Ti", 0.2618, 0.7604, 0.4612], ["O", 0.1171, 0.2252, 0.6923], ["N", 0.4405, 0.2565, 0.8177], ["Hf", 0.673, 0.8108, 0.7445], ["O", 0.8245, 0.752, 0.651], ["O", 0.2075, 0.1076, 0.8767], ["Hf", 0.4904, 0.3389, 0.3994], ["O", 0.254, 0.684, 0.1334], ["O", 0.8755, 0.0335, 0.0348], ["N", 0.609, 0.6229, 0.6856], ["Ti", 0.5045, 0.6554, 0.5595], ["O", 0.7716, 0.8276, 0.3259], ["O", 0.5159, 0.4563, 0.0292], ["Ti", 0.5518, 0.8717, 0.9934], ["O", 0.5495, 0.0706, 0.0308]]}, "run_times": ["r²SCAN and HSE06 on the channel's crystal in our DFT code (8 atoms): 8 s on 16 vCPUs (Intel Xeon).", "melt, quench and vibrations of the glass with PET-MAD, 6 runs (104 atoms): 1,511 to 1,883 s each on 4 vCPUs (AMD EPYC).", "r²SCAN relaxation of the glass in our DFT code, 6 runs (104 atoms): 272 to 624 s each on 16 vCPUs (AMD EPYC, Intel Xeon).", "levels of the glass in our DFT code, once with HSE06 and twice with dielectric-dependent PBE0, 6 runs (104 atoms): 432 to 703 s each on 16 vCPUs (AMD EPYC, Intel Xeon).", "melt and quench of the insulator on the channel with PET-MAD, 10 runs (277 atoms): 632 to 1,526 s each on 16 vCPUs (AMD EPYC, Intel Xeon).", "r²SCAN relaxation of the stack in our DFT code, 10 runs (373 atoms): 254 to 580 s each on 16 vCPUs (AMD EPYC, Intel Xeon)."]}